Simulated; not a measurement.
{"formula": "CoS2", "space_group": "Pa-3", "property": "the elastic constants, and the bulk, shear and Young's moduli", "method": {"name": "small strains, starting from the crystal as relaxed in optB86b-vdW", "program": "VASP 6.6.1", "run_in": "optB86b-vdW", "as_run": ["VASP strained the relaxed crystal, in optB86b-vdW."], "in_general": "The cell is strained slightly along each independent direction, its atoms are relaxed, and the elastic constants are read from the stresses, in the ground state's own method and magnetic order. The moduli are Hill's means for a dense polycrystal at 0 K. They say how a perfect crystal gives at first, and nothing of when it yields or breaks. Our DFT code, VASP or ABINIT gives the forces and stresses, and our own scripts fit the constants to them. Outside our DFT code they also relax the atoms, and they correct VASP's stress for its cutoff.", "caveats": ["The ground state's runs didn't search the filling of the open d or f shell, so a state of lower energy, perhaps with a gap, may have been missed."]}, "notes": ["VASP strained the relaxed crystal, in optB86b-vdW."], "values": {"bulk_modulus_in_GPa": 118, "shear_modulus_in_GPa": 80, "Young's_modulus_in_GPa": 195}, "structure": {"cell": {"a": 5.476}, "sites": [["Co", "4a", 0, 0, 0], ["S", "8c", 0.3858, 0.3858, 0.3858]], "relaxed_in": "optB86b-vdW", "starting_structure": "a measured one from the Crystallography Open Database"}, "notes_on_the_results": {"notes": ["Elastic constants in GPa (atoms relaxed under strains of about 2%): C₁₁ = 231, C₁₂ = 61.4, C₄₄ = 76.5.", "A polycrystal, by Hill's mean: bulk modulus 118 GPa, shear modulus 79.7 GPa, Young's modulus 195 GPa, Poisson's ratio 0.22."]}, "run_times": {"this_calculation": ["The learned potential PET-OMat, finite-difference Hessian to precondition DFT's relaxation, 3 runs (12 atoms): 10 to 11 s each on 4 vCPUs (AMD EPYC), summing to 32 s.", "VASP, optB86b-vdW relaxation in a fixed cell for the elastic constants, 3 runs (12 atoms, 11×11×11 k-mesh, spin-polarised): from 16 min to 84 min (both of those: 3 steps) on 16 vCPUs (AMD EPYC), summing to 3.0 h.", "Together these used 48 vCPU-hours."]}}